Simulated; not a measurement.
{"formula": "CuIn3Sb2Te2", "space_group": "P-4m2", "property": "spin–orbit splittings at the band edges", "method": {"name": "r²SCAN with spin–orbit coupling", "program": "dft", "known_error": "In our tests on 11 semiconductors with no atom heavier than tellurium, r²SCAN's split-off energies were typically 5% under the measured ones (in Carrier and Wei, arXiv:cond-mat/0403409), while its gaps are usually too narrow, and its spin splittings have had only one test against measurement (Sakano et al., arXiv:1205.3005)."}, "notes": ["The bands, and so the gap, were made self-consistent with spin–orbit coupling, with no atom moved.", "The remaining notes are on the crystal's structure and ground state.", "r²SCAN+rVV10 puts Cu's and Ag's filled d levels too high, so such a compound's gap is typically 0.6 to 1.1 eV too narrow, and can close.", "With spin–orbit coupling a gap in r²SCAN+rVV10 is usually too narrow, so it needn't be nearer the real one than the gap without."], "structure": {"cell": {"a": 4.519, "c": 12.635}, "sites": [["Cu", "1a", 0, 0, 0], ["In", "1d", 0, 0, 0.5], ["In", "2f", 0.5, 0.5, 0.2373], ["Sb", "2g", 0, 0.5, 0.3683], ["Te", "2g", 0, 0.5, 0.8983]], "relaxed_in": "r²SCAN+rVV10", "starting_structure": "a calculated one, made by putting other elements into a structure from the Materials Project or the Crystallography Open Database and relaxing it with the learned potential PET-OMat"}, "values": {"r²SCAN_gap_without_the_coupling_eV": 0.15, "r²SCAN_gap_with_the_coupling_eV": 0.0}, "ground_state": {"method": "r²SCAN+rVV10", "program": "dft", "energy_above_hull_meV_per_atom": 13, "magnetic_order": "none"}, "notes_on_the_results": {"notes": ["With the coupling any gap is under 0.05 eV in this functional, so there are no band edges to tell of.", "HSE06 with the coupling keeps a gap, of 0.31 eV."]}, "run_times": {"this_property": ["r²SCAN single point, 2 runs (8 atoms): 7 s (32 k-points) and 12 s (144 k-points) on 4 vCPUs (AMD EPYC).", "r²SCAN single point with band energies, 3 runs (8 atoms, 100 k-points): from 10 s (bands at 3 k-points) to 26 s (bands at 69 k-points) on 4 vCPUs (AMD EPYC), summing to 46 s.", "r²SCAN+SOC single point with band energies (8 atoms, 72 k-points, with a search for the band edges): 6.5 min on 16 vCPUs (AMD EPYC).", "Together these used 1.8 vCPU-hours."]}}